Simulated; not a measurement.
{"formula": "TlYSeS", "space_group": "P6_3mc", "property": "Bader charges", "method": {"name": "r²SCAN+rVV10, with Bader's analysis of the density", "program": "our DFT code", "known_error": "In our tests on over 100 crystals, our DFT code's and VASP's mean charges of an element differed by 0.01 e in the median, and by about 0.3 e at most, in perchlorates, where our DFT code's match a calculation with all the electrons."}, "notes": ["A Bader charge is not an oxidation state: in a salt it's usually smaller, and in an alloy it also counts how the atoms share the space.", "Our own script averages the atoms' charges, and gives any maximum of the density on a bond between two like atoms of a non-metal or metalloid to those atoms.", "The values leave out spin–orbit coupling.", "The remaining notes are on the crystal's structure and ground state.", "The gap in r²SCAN+rVV10 is typically 20 to 30% too narrow, by our tests.", "With spin–orbit coupling a gap in r²SCAN+rVV10 is usually too narrow, so it needn't be nearer the real one than the gap without."], "values": {"mean_charges_e": {"Tl": 0.59, "Y": 1.99, "Se": -1.25, "S": -1.33}, "mean_basin_volumes_Å3": {"Tl": 30.1, "Y": 14.8, "Se": 33.0, "S": 30.5}}, "structure": {"cell": {"a": 4.057, "c": 15.222}, "sites": [["Tl", "2b", "1/3", "2/3", 0], ["Y", "2a", 0, 0, 0.2448], ["Se", "2b", "1/3", "2/3", 0.3537], ["S", "2b", "1/3", "2/3", 0.651]], "relaxed_in": "r²SCAN+rVV10", "starting_structure": "a calculated one from the Open Quantum Materials Database"}, "ground_state": {"method": "r²SCAN+rVV10", "program": "our DFT code", "energy_above_hull_meV_per_atom": 5, "magnetic_order": "none"}, "run_times": {"this_property": ["Our DFT code, r²SCAN+rVV10 single point with Bader charges (8 atoms, 243 k-points): 34 s on 4 vCPUs (Intel Xeon)."]}}